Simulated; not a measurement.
{"fragment": "MoO2(acac)2", "formula": "MoC10H14O6", "covered_by": "CO*, 9 in the cell, or 5.4 a nm²", "abbreviations": {"acac": "acetylacetonate, C5H7O2"}, "face": "Mo(321)", "about": "Part of a network of reactions for the thermal atomic layer deposition of Mo on itself. The slab was cut from the crystal at rev-vdW-DF2's lattice (a = 3.149 Å), and is 8.2 Å thick, with its lowest 45% of atoms held. It has narrow (110) terraces, between close-packed steps. In rev-vdW-DF2's tests of this slab with Cl, CO and an adatom, a finer k-mesh than the energies' moved an energy of adsorption by up to 0.02 eV (0.9%), a wider cell (where the site was the same) by 0.010 eV (0.5%), and more held layers by 0.007 eV (0.4%), where the percentages are of those energies' mean size.", "method": "Plane-wave PAW DFT in our DFT code. rev-vdW-DF2 made the structures and vibrations, from starts that learned potentials proposed, and r²SCAN+rVV10, optB88-vdW and RPBE are single points on those structures. optB88-vdW is close kin to rev-vdW-DF2, so their agreement shows little. RPBE has no dispersion, so it binds large fragments too weakly, to the slab and to each other. A star marks what is adsorbed. Energies are electronic, with no zero-point energy unless they say so. PET-MAD ran with D3 dispersion. The slab is Mo99, with its lowest 45 atoms held, in a cell of 1.67 nm² by 27.5 Å, with a dipole correction. Its k-mesh is 2×2 shifted for structures and 2×2 shifted for energies, which are extrapolated from a Gaussian smearing of 0.2 eV. Each energy had a search for lower electronic states. rev-vdW-DF2's also tested for a magnet, and the other methods have spin only where it found one. In a bond or a structure the slab's atoms are marked (s) and the layer's (l), and z is from the slab's highest atom under the layer alone. Atoms count as bonded within 1.22 times the sum of their covalent radii plus 0.1 Å, and hollows of different stacking aren't told apart. Wavenumbers are with the slab held still, so by the reduced mass the stretch of a bond to one of its atoms is too low, by up to about half where that atom is much the lighter. The layer is held still too, so the stretch of a heavy atom's bond to one of its light atoms can be several times too low. The layer's copies are spectators, and whatever the equation names is added to them. Every structure has that same count, which stay whole on the slab but are arranged anew, and its energy is taken against the layer alone, as its own search arranged it, which needn't be the lowest way. What is added can squeeze the spectators into the rest of a small cell, which can cost more than on a wide face at this coverage. Only a metal atom that is added, bare or in a complex, may bond to spectators, and not if one of its ligands is their like. Any other bond to one counts as another species, and so as another step. Whether such a layer would form, or last at a process's temperature, isn't tested here.", "the_layer_alone_in_rev-vdW-DF2": {"copies_by_their_bonds": {"C to 4 Mo; O to 1 Mo": 4, "C to 3 Mo; O to 2 Mo": 4, "C to 4 Mo; O to 2 Mo": 1}}, "known_errors": ["Against 9 binding energies of H, O and small molecules on Ru, Rh and Ir, derived from measurements, the mean absolute error was 0.33 eV (29% of the mean size) in rev-vdW-DF2, 0.49 (43%) in r²SCAN+rVV10, 0.33 (29%) in optB88-vdW and 0.29 (25%) in RPBE. In rev-vdW-DF2, all of them were too strong. RPBE's error is mostly that of NH₃ and two alkanes, which it binds too weakly or not at all. In rev-vdW-DF2, 7 differences between them of over 0.2 eV (0.61 on average) were 25% off, and 100% had the right sign. So rev-vdW-DF2 missed our pass mark (0.2 eV and 25%, with differences under 50% off and 85% right in sign). Trends between faces are barely tested. No measured case had a halogen, a precursor or a large ligand, or was on Mo or a compound.", "In all 26 whole reactions that were checked against tabulated enthalpies (of metal halides, carbonyls and RuO₄), all four methods put the way from the gaseous precursor to the film too far uphill, by a mean 1.6 to 1.9 eV a molecule (47% to 57% of the mean size). Their spread doesn't show this error, and how it's shared among the steps is unknown.", "That check is of clean faces. Among spectators only two values were checked, water's binding among O on Ru and CO's barrier to burning among O on Rh (with 0.44 of a layer, against the measured 0.5), and the mean absolute error was 0.18 eV (20% of the mean size) in rev-vdW-DF2, 0.33 (37%) in r²SCAN+rVV10, 0.18 (21%) in optB88-vdW and 0.27 (30%) in RPBE. These are too few for a pass.", "A lower arrangement may exist. A fragment that is no step's reactant has seldom had such a start.", "Of 161 random states and tops on covered faces, a search twice as long from another seed found one lower by over 0.1 eV for 29 (18%), by 1.12 eV at most, and only a higher one for 25. It found one for 1 of the 2 that had none.", "In 14 random cases with no spin in the narrower cells, VASP's r²SCAN+rVV10 gave the saddles' heights over their two ends within 0.008 eV of this program's on average (1.0% of their mean size), and 0.04 eV at worst."], "search": "The learned potential PET-MAD relaxed 56 starts, and then 32 changes to the lowest. The starts brought the free molecule down onto the layer or into a hole in it, or took its poses from the clean face, so a lower form may lie behind a barrier. One more had DFT's state on the clean face, held while the spectators settled. Another learned potential relaxed the lowest again. DFT relaxed 3 of the proposed structures.", "reaction": "MoO2(acac)2(g) → MoO2(acac)2*", "its_energy_eV": {"covered": {"rev-vdW-DF2": -4.95, "r²SCAN+rVV10": -5.46, "optB88-vdW": -5.04, "RPBE": -1.17, "range": "4.29 eV, 103% of their mean size (0.51 eV without RPBE)", "signs": "agree"}, "clean": {"rev-vdW-DF2": -7.17, "r²SCAN+rVV10": -8.0, "optB88-vdW": -6.97, "RPBE": -3.54}}, "rise_from_the_clean_face_eV": {"rev-vdW-DF2": 2.22, "r²SCAN+rVV10": 2.55, "optB88-vdW": 1.93, "RPBE": 2.37, "range": "0.62 eV, 27% of their mean size (0.62 eV without RPBE)", "signs": "agree"}, "entrance": "PET-MAD pressed the molecule through the layer onto the slab and lifted it off in several ways, and DFT relaxed only the highest point of the lowest one or two, with the height of its centre held and springs that keep its bonds from stretching far, which can raise it. A point whose layer then moved by over 0.8 Å is passed over, so the easiest way in may be lower. It lay 3.3 Å from the slab, and at -0.83 eV against the free molecule in rev-vdW-DF2. So no clear barrier over the gas was seen, but the potential may hide one further in. In rev-vdW-DF2 it takes 0.7 eV/Å to hold it there, so it's on a steep slope, and the top lies elsewhere. The layer moved by up to 0.3 Å in that relaxation, so a point further in may lie higher.", "in_rev-vdW-DF2": {"bonded": "Mo to 6 Mo; O to 2 Mo (×3); C to 1 Mo; C to 3 Mo; H to 1 Mo; C to 2 Mo; O to 3 Mo", "bonded_on_the_clean_face": "Mo to 6 Mo; O to 2 Mo (×3); C to 1 Mo; C to 3 Mo; H to 1 Mo; C to 2 Mo; O to 3 Mo", "bonds_to_the_slab_Å": {"Mo1–Mo(s)": [2.66, 2.74, 2.76, 3.01, 3.04, 3.14], "O15–Mo(s)": [2.08, 2.21], "C20–Mo(s)": [2.28], "C22–Mo(s)": [2.41, 2.43, 2.51], "H23–Mo(s)": [2.03], "C24–Mo(s)": [2.2, 2.65], "O29–Mo(s)": [2.06, 2.13], "O30–Mo(s)": [1.99, 2.02], "O31–Mo(s)": [2.06, 2.13, 2.18]}, "own_bonds_Å": {"C2–C6": 1.5, "Mo1–O7": 2.13, "C6–O7": 1.27, "C6–C8": 1.43, "C8–C10": 1.38, "C10–C11": 1.49, "C10–O15": 1.34, "C16–C20": 1.52, "Mo1–O21": 1.99, "C20–O21": 1.36, "C20–C22": 1.51, "C22–C24": 1.53, "C24–C25": 1.52, "C24–O29": 1.4, "Mo1–O30": 2.06, "Mo1–O31": 2.08}, "bader_charge_e": -2.93, "bader_charges_e": {"Mo1": 1.32, "C2": 0.01, "C6": 0.83, "O7": -1.12, "C8": -0.0, "C10": 0.61, "C11": 0.01, "O15": -1.17, "C16": 0.01, "C20": 0.42, "O21": -1.04, "C22": -0.37, "C24": 0.25, "C25": 0.01, "O29": -1.02, "O30": -1.01, "O31": -1.1}, "work_function_eV": {"the_layer_alone": 5.38, "with_it": 4.6}, "wavenumbers_cm-1": "35 67 90 97 107 110 122 131 135 145 154 165 169 179 193 201 237 242 249 266 279 294 331 333 338 358 363 378 391 441 448 458 477 479 486 514 531 547 554 594 607 634 644 737 794 799 912 920 927 947 973 984 995 1002 1004 1008 1016 1067 1098 1128 1163 1191 1226 1269 1320 1334 1335 1346 1351 1382 1401 1406 1415 1418 1419 1427 1434 1470 1560 2555 2757 2896 2912 2918 2942 2946 2994 3011 3033 3056 3057 3076 3110", "to_the_nearest_spectators_Å": ["H26–O(l) 2.20", "H12–O(l) 2.36", "H17–O(l) 2.73"], "structure_Å": "Mo1 0.00 0.00 0.67; C2 0.47 0.21 4.75; H3 0.40 1.31 4.80; H4 -0.56 -0.16 4.59; H5 0.87 -0.20 5.69; C6 1.28 -0.18 3.55; O7 1.05 0.45 2.47; C8 2.25 -1.22 3.66; H9 2.30 -1.75 4.61; C10 3.18 -1.59 2.71; C11 4.17 -2.67 2.93; H12 5.19 -2.29 2.86; H13 4.03 -3.15 3.91; H14 4.07 -3.44 2.14; O15 3.22 -0.98 1.52; C16 -3.55 0.72 2.32; H17 -3.03 1.64 2.61; H18 -3.75 0.13 3.24; H19 -4.56 0.97 1.93; C20 -2.70 -0.09 1.36; O21 -1.50 -0.40 1.92; C22 -3.39 -1.19 0.59; H23 -4.49 -1.05 0.84; C24 -3.19 -2.66 1.01; C25 -4.10 -3.04 2.17; H26 -5.15 -2.79 1.99; H27 -4.03 -4.12 2.38; H28 -3.74 -2.52 3.08; O29 -1.92 -3.19 1.28; O30 0.53 -1.92 1.22; O31 1.26 1.54 0.06; Mo(s) 1.82 0.45 -1.68; Mo(s) -0.57 -0.96 -1.74; Mo(s) -2.58 0.62 -0.80; Mo(s) -0.40 2.13 -1.01; Mo(s) -0.44 -3.00 -0.14; Mo(s) 1.99 -1.73 -0.15; Mo(s) 4.33 -0.53 -0.18; Mo(s) -2.98 -2.31 -1.61; Mo(s) -5.06 -0.68 -1.07; Mo(s) -2.83 -4.49 -0.14; Mo(s) 2.06 3.39 -0.76; O(l) -6.96 -3.27 0.86; O(l) 6.99 -0.80 2.53; O(l) -4.19 3.76 1.34"}, "doubts": ["Some of these results are doubtful; see the notes after them."], "notes_on_the_results": {"doubts": ["In rev-vdW-DF2 1 of 5 starts of MoO2(acac)2* on the clean face didn't stay as they were. The lowest of those became MoO(acac)2* + O*, 1.25 eV above the given state, which may be short-lived."]}, "run_times": ["a search for a fragment's layers with the learned potential PET-MAD (161 atoms): 7,889 s on 16 vCPUs (Intel Xeon).", "anneals by molecular dynamics, and relaxations with a learned potential, and not DFT (117 atoms): 109 s on one shared H100.", "relaxations with a learned potential, and not DFT, 2 runs (117 to 148 atoms): 2 to 3 s each on one shared H100.", "rev-vdW-DF2 relaxation of a slab in our DFT code, 7 runs (117 to 148 atoms): 179 to 2,624 s each on 16 vCPUs (AMD EPYC, Intel Xeon).", "rev-vdW-DF2 single point on a slab in our DFT code, with a search for lower electronic states, 7 runs (117 to 148 atoms): 89 to 2,268 s each on 16 vCPUs (AMD EPYC, Intel Xeon).", "a search for a fragment's poses with the learned potential PET-MAD (130 atoms): 2,681 s on 16 vCPUs (Intel Xeon).", "a search for a fragment's poses among spectators with the learned potential PET-MAD (148 atoms): 2,023 s on 16 vCPUs (Intel Xeon).", "a search for spectators' places around a held fragment with the learned potential PET-MAD (148 atoms): 447 s on 16 vCPUs (Intel Xeon).", "r²SCAN+rVV10 single point on a slab in our DFT code, with a search for lower electronic states, 4 runs (117 to 148 atoms): 290 to 646 s each on 16 vCPUs (AMD EPYC, Intel Xeon).", "optB88-vdW single point on a slab in our DFT code, with a search for lower electronic states, 4 runs (117 to 148 atoms): 94 to 289 s each on 16 vCPUs (AMD EPYC, Intel Xeon).", "RPBE single point on a slab in our DFT code, with a search for lower electronic states, 4 runs (117 to 148 atoms): 67 to 167 s each on 16 vCPUs (AMD EPYC, Intel Xeon).", "rev-vdW-DF2 force constants of an adsorbate by finite differences in our DFT code, 6 runs (148 atoms): 1,228 to 3,272 s each on 16 vCPUs (AMD EPYC, Intel Xeon).", "rev-vdW-DF2 relaxation with a molecule's height held in our DFT code, with the learned potential PET-MAD choosing the steps, 2 runs (148 atoms): 872 to 1,638 s each on 16 vCPUs (AMD EPYC, Intel Xeon)."]}